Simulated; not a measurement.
{"formula": "CaBi2PdO6", "space_group": "R3", "property": "lattice thermal conductivity", "of": {"temperature_K": 600}, "method": {"name": "the phonons' Boltzmann equation with three-phonon, four-phonon and isotope scattering, and wave-like tunnelling between branches, on forces from r²SCAN", "program": "The DFT code, phono3py 4.13 and FourPhonon 1.3, with our own scripts for the force constants", "known_error": "In our tests near 300 K, some in PBEsol, crystals that were too anharmonic for this method or had imaginary modes came out at 0.3 to 4 times the measured value."}, "notes": ["The crystal is taken as perfectly ordered, and any mixing of its elements on one kind of site, as in a solid solution, would usually lower the conductivity, and greatly if their masses differ widely.", "An element's sites are numbered in the order in which the structure lists them.", "Wavevectors q are in the reciprocal axes of the conventional cell.", "The vibrations are calculated without spin–orbit coupling, which can shift them with such heavy atoms.", "The remaining notes are on the crystal's structure and ground state.", "In our tests on compounds of Rh, Ir, Pd, Pt or Au with oxygen or a halogen, the gap in r²SCAN was typically 30 to 50% narrower than HSE06's, which may itself be too wide."], "caution": "Some of these results are doubtful; see the notes after them.", "values": {"conductivity_W_per_m_K": null}, "structure": {"cell": {"a": 5.8, "c": 14.47}, "sites": [["Ca", "3a", 0, 0, 0], ["Bi", "3a", 0, 0, 0.2189], ["Bi", "3a", 0, 0, 0.7254], ["Pd", "3a", 0, 0, 0.5151], ["O", "9b", 0.0062, 0.4121, 0.7779], ["O", "9b", 0.0457, 0.7636, 0.602]], "relaxed_in": "r²SCAN", "starting_structure": "a calculated one from the Alexandria database"}, "ground_state": {"method": "r²SCAN", "program": "dft", "energy_above_hull_meV_per_atom": 58, "magnetic_order": "none"}, "notes_on_the_results": {"notes": ["The conductivity isn't settled, since at 600 K the calculated widths of its phonons are on average 11.9% of their frequencies, and we trust this perturbation theory only up to 8%. The fitted force constants give no imaginary phonon.", "The solution itself came to 1.26 W/(m K), as a mean over directions. That and the figures below may be far off, and count as no values. In our tests, crystals that were too anharmonic mostly came out at 0.4 to 0.9 times their measured conductivities, but CuI at 4 times. The force constants were fitted to the forces in 142 randomly displaced supercells, with Born charges found by perturbation theory with r²SCAN.", "By direction, the solution came to 1.28 W/(m K) in the plane of a and b, and 1.23 along c.", "The heat capacity is 2.79 MJ/(m³ K). In displacements as large as classical thermal motion's, the cubic forces are 22% of the harmonic ones. The strongest bonds set that figure, which says little of a loosely held atom. Over all the modes, most of which carry little heat, the phonons' widths are on average 11.9% of their frequencies. Four-phonon collisions make 25% of the scattering of those that carry the heat.", "Half of the heat is carried by phonons below 48 cm⁻¹, and nine tenths below 218, in a spectrum that reaches 653 and whose widest gap runs from 572 to 607. Half is carried by free paths of over 5.5 nm, in modes that hold 0.79% of the heat capacity. Half is carried by phonons that are faster than 2.1 km/s, and half by those that live longer than 2.4 ps. These medians follow whichever modes still carry the heat, so more scattering can raise them.", "By frequency, in steps of 50 cm⁻¹ from zero, the shares of the heat are 57, 25, 3, 4, 1, 2, 2 and 1%, with 4% above 400. By branch, counted from the lowest at each wavevector, the first 6 carry 19, 30, 26, 2, 3 and 3%, and the other 24 together 17%.", "These are the 8 modes with the largest shares of the heat on this mesh of 729 wavevectors, each with its number of equivalent wavevectors, its frequency, speed and lifetime, and their joint share: branch 3 at q = (1/9, 0, 0), ×6, 34 cm⁻¹, 4.5 km/s, 4.7 ps, 6.6%; branch 3 at q = (0, 0, 1/3), ×2, 30 cm⁻¹, 3.7 km/s, 13 ps, 4.8%; branch 3 at q = (0, 1/9, 1/3), ×6, 50 cm⁻¹, 4.1 km/s, 4.2 ps, 4.5%; branch 2 at q = (1/9, 0, 0), ×6, 19 cm⁻¹, 2.7 km/s, 9.0 ps, 4.4%; branch 1 at q = (1/9, 0, 0), ×6, 14 cm⁻¹, 2.4 km/s, 7.1 ps, 2.8%; branch 2 at q = (0, 1/9, 1/3), ×6, 23 cm⁻¹, 2.2 km/s, 7.5 ps, 2.4%; branch 2 at q = (1/9, 0, 1/3), ×6, 27 cm⁻¹, 2.5 km/s, 5.3 ps, 2.1%; branch 3 at q = (1/9, 0, 1/3), ×6, 45 cm⁻¹, 3.8 km/s, 2.2 ps, 2.1%. The modes nearest Γ also stand for the longer waves that the mesh misses, so their shares, and those of the lowest frequencies, depend on the mesh. The four-phonon rates are sampled at random, so the lifetime and share of a mode that is scattered mostly that way can be far off.", "It would be 17% higher without four-phonon scattering, the same with one isotope of each element, and the same by relaxation times, which treat every collision as resisting the flow. Tunnelling between modes gives 52% of it, or 0.65 W/(m K), which is left out of the shares of the heat above. Our own correction for the longest sound waves, which phono3py's mesh samples poorly, gives 7% of the conductivity. In grains of 100 nm, whose walls scatter every phonon, it is 1.20 W/(m K), or 95% as much. That includes 0.65 W/(m K) of tunnelling, which was calculated again with the walls' scattering added to the modes' widths. Of the heat in those grains, tunnelling aside, half is carried below 50 cm⁻¹ and nine tenths below 263, and the lowest three branches carry 72%. With tunnelling, the conductivity within such a grain is 1.22 W/(m K) along a, 1.22 along b and 1.16 along c. Tunnelling isn't calculated again for the mean values without four-phonon scattering and with one isotope of each element, but is held at 0.65 W/(m K).", "By the fitted force constants, the lowest optical mode at Γ is 69 cm⁻¹, moving the atoms mostly perpendicular to c, with 76% of its kinetic energy on Bi (49% on Bi2 and 28% on Bi1) and 14% on O; and the lowest mode of the waves that double the cell, at q = (1/2, 0, 1/2), is 38 cm⁻¹, with 64% of its kinetic energy on Bi (34% on Bi2 and 30% on Bi1) and 27% on O (15% on O2 and 12% on O1). Under 40 cm⁻¹ the fit can be off by tens of cm⁻¹, and can hide a weak instability. A mode can be low because its atoms are heavy, so these shares needn't show which atom is held most loosely.", "At 600 K its phonons are strongly damped. Heat then also shifts their frequencies, which is left out, and can change the value by a third or more.", "A separate calculation of its harmonic spectrum, by frozen waves, found no imaginary mode at its own wavevectors."]}, "run_times": {"this_property": ["Drawing of randomly displaced supercells: 2 s on 4 vCPUs (AMD EPYC).", "r²SCAN single point, 68 runs: from 7 s (50 atoms, 2×2×2 k-mesh) to 16 s (50 atoms, 12 k-points) on 16 vCPUs (AMD EPYC), summing to 13 min.", "r²SCAN single point, 78 runs: from 15 s (30 atoms, 12 k-points) to 33 s (40 atoms, 12 k-points) on 4 vCPUs (AMD EPYC), summing to 30 min.", "r²SCAN DFPT permittivity and Born charges with their ground state (10 atoms, 5×5×5 k-mesh, further k-points of its own for the field's response): 15 s on 16 vCPUs (AMD EPYC).", "phono3py and FourPhonon, phonon Boltzmann transport with three-phonon scattering and randomly sampled four-phonon processes, after a fit of force constants to given forces (10 atoms, 729 three-phonon q-points): 3.2 min on 16 vCPUs (AMD EPYC).", "Together these used 6.4 vCPU-hours."]}}